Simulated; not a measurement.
{"formula": "C11H13ClF3N3O4S3", "space_group": "Cc", "property": "orbital make-up of the electronic states", "method": {"name": "r²SCAN+rVV10, with Löwdin's projections of the states", "program": "our DFT code", "known_error": "In our tests on 61 crystals, our DFT code and VASP agreed within 0.05 eV on a centre and 1 point on a share nine times in ten, but another choice of orbitals often changes a share by 10 to 60% of itself, and typically moves a centre by 0.1 eV, or by 0.3 for an early metal's d and 0.7 for a metal's p."}, "notes": ["Our DFT code projects the states on free atoms' orbitals, made orthogonal by Löwdin's method, and our own script averages over energy, so counts and shares are approximate.", "A shell's centre is the mean energy of the middle 80% of its filled states, over all its element's atoms, and its marks are the means around their 10% and 90% points. Its count includes its share of the bonds, so a formally empty shell has one too.", "Energies are from the valence-band top, and states are counted down to −12 eV. A shell may have gaps between its marks, so its centre is a mean and needn't be a level. Weight in a distant band can pull a mark far out, and the centre too.", "The shares of the highest filled and the lowest empty state are means over any states that are degenerate with them. Those within 0.3 eV can differ, since a flatter band nearby can outweigh that state.", "The rest of the states lies in shells that aren't named, such as most elements' outer s, or in no orbital, as between the atoms.", "The remaining notes are on the crystal's structure and ground state.", "In a crystal of molecules, the gap in r²SCAN+rVV10 was typically 35 to 45% narrower than by G₀W₀ in our tests."], "caution": "Some of these results are doubtful; see the notes after them.", "values": {"filled_shells": {"C 2p": {"electrons_per_atom": 2.7, "centre_eV": -5.77, "lower_mark_eV": -10.0, "upper_mark_eV": -1.9}, "H 1s": {"electrons_per_atom": 0.6, "centre_eV": -6.3, "lower_mark_eV": -10.3, "upper_mark_eV": -3.1}, "O 2p": {"electrons_per_atom": 4.8, "centre_eV": -3.89, "lower_mark_eV": -7.5, "upper_mark_eV": -2.3}, "N 2p": {"electrons_per_atom": 3.8, "centre_eV": -5.21, "lower_mark_eV": -9.9, "upper_mark_eV": -1.0}, "S 3p": {"electrons_per_atom": 2.4, "centre_eV": -4.8, "lower_mark_eV": -9.7, "upper_mark_eV": -0.5}, "Cl 3p": {"electrons_per_atom": 5.1, "centre_eV": -3.59, "lower_mark_eV": -7.0, "upper_mark_eV": -1.7}, "F 2p": {"electrons_per_atom": 5.2, "centre_eV": -6.25, "lower_mark_eV": -9.9, "upper_mark_eV": -4.4}}, "shares_within_0.3_eV_of_the_valence_band_top_percent": {"C 2p": 42, "N 2p": 34, "S 3p": 13, "O 2p": 5, "H 1s": 3, "the rest": 2}, "shares_within_0.3_eV_of_the_conduction_band_bottom_percent": {"C 2p": 78, "O 2p": 4, "S 3p": 4, "Cl 3p": 3, "N 2p": 2, "H 1s": 1, "the rest": 8}, "shares_of_the_highest_filled_state_percent": {"C 2p": 42, "N 2p": 34, "S 3p": 12, "O 2p": 7, "H 1s": 2, "the rest": 2}, "shares_of_the_lowest_empty_state_percent": {"C 2p": 75, "S 3p": 5, "O 2p": 4, "Cl 3p": 3, "N 2p": 3, "H 1s": 2, "the rest": 9}}, "structure": {"cell": {"a": 14.109, "b": 9.449, "c": 13.725, "beta": 116.18}, "sites": [["C", "4a", 0, 0.0359, 0], ["C", "4a", 0.0207, 0.3066, 0.9364], ["C", "4a", 0.0574, 0.1354, 0.0777], ["C", "4a", 0.0708, 0.2713, 0.0476], ["C", "4a", 0.2496, 0.0738, 0.4773], ["C", "4a", 0.2768, 0.2251, 0.5142], ["C", "4a", 0.2756, 0.3517, 0.9136], ["C", "4a", 0.3289, 0.239, 0.7392], ["C", "4a", 0.4057, 0.3215, 0.8378], ["C", "4a", 0.4561, 0.4322, 0.3878], ["C", "4a", 0.4646, 0.2914, 0.3582], ["H", "4a", 0.011, 0.477, 0.1698], ["H", "4a", 0.0577, 0.4071, 0.6045], ["H", "4a", 0.0925, 0.1081, 0.163], ["H", "4a", 0.2086, 0.2772, 0.5155], ["H", "4a", 0.2182, 0.277, 0.8581], ["H", "4a", 0.2522, 0.2908, 0.7007], ["H", "4a", 0.2969, 0.2787, 0.4553], ["H", "4a", 0.2566, 0.4579, 0.8785], ["H", "4a", 0.2714, 0.3496, 0.9907], ["H", "4a", 0.3204, 0.1318, 0.7637], ["H", "4a", 0.3703, 0.4995, 0.7321], ["H", "4a", 0.4288, 0.2626, 0.2732], ["H", "4a", 0.4851, 0.2772, 0.8643], ["O", "4a", 0.0723, 0.2192, 0.5572], ["O", "4a", 0.1894, 0.3107, 0.2505], ["O", "4a", 0.2211, 0.4591, 0.1177], ["O", "4a", 0.4518, 0.3754, 0.1278], ["N", "4a", 0.0742, 0.4859, 0.6604], ["N", "4a", 0.3816, 0.3052, 0.9311], ["N", "4a", 0.4065, 0.4697, 0.8111], ["S", "4a", 0.1487, 0.3901, 0.1508], ["S", "4a", 0.3884, 0.2394, 0.6456], ["S", "4a", 0.4817, 0.3671, 0.0407], ["Cl", "4a", 0.0278, 0.4771, 0.8937], ["F", "4a", 0.1573, 0.0659, 0.3864], ["F", "4a", 0.2401, 0.0089, 0.0523], ["F", "4a", 0.3239, 0.0135, 0.454]], "relaxed_in": "r²SCAN+rVV10", "starting_structure": "a measured one from the Crystallography Open Database"}, "ground_state": {"method": "r²SCAN+rVV10", "program": "our DFT code", "energy_above_hull_meV_per_atom": 298, "magnetic_order": "none"}, "notes_on_the_results": {"notes": ["What a shell has below the lowest energy that is counted, as in the 2s bands of N, O and F, is left out, so its count can be short. That limit may run through a band here, so the marks and centres of C 2p and H 1s may depend on it.", "The remaining notes are on the crystal's structure and ground state.", "The crystal's relaxation moved far from the starting structure."]}, "run_times": {"this_property": ["Our DFT code, r²SCAN+rVV10 single point with density of states (76 atoms, 4×4×4 k-mesh, 8×8×8 k-mesh for the density of states): 14 min on 16 vCPUs (Intel Xeon)."]}}